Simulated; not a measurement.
{"material": "amorphous Si₂₂Se₇₈", "nominal_atomic_percent": {"Se": 78.0, "Si": 22.0}, "how_its_cells_were_made": "A learned potential (a NEP) cooled 6 melts of about 100 atoms (starting temperature 1200 K) at 0.7 K/ps, under 0.3 GPa, and another, PET-MAD, annealed them. VASP, in r²SCAN+rVV10 without spin, then relaxed each glass's atoms and volume at 0 K. The melts were cooled under a load, which was chosen to bring six trial glasses near their measured densities. So fast a quench leaves more disorder than a real glass has, and the composition may really crystallise or unmix.", "cell": "Number 2 of 6. One cell's values scatter about the glass's.", "atoms_in_the_cell": {"Se": 78, "Si": 22}, "structure": {"method": "A learned potential's quench, last relaxed in r²SCAN+rVV10 by our DFT code.", "cubic_cell_side_angstrom": 14.585, "positions_angstrom": {"Se": [[4.33, 5.0, 7.27], [1.11, 0.48, 3.18], [9.21, 11.51, 8.77], [3.48, 5.44, 5.11], [11.83, 9.62, 12.98], [14.35, 6.98, 9.87], [6.11, 0.1, 13.42], [4.01, 11.51, 13.68], [6.62, 11.93, 2.08], [7.87, 11.71, 12.95], [13.49, 10.42, 11.62], [3.87, 7.38, 1.54], [8.07, 7.89, 8.52], [6.88, 1.22, 8.36], [14.4, 2.31, 14.48], [12.25, 5.75, 14.44], [12.76, 14.53, 11.91], [10.45, 1.47, 7.68], [2.28, 9.93, 10.68], [2.47, 0.6, 12.4], [8.07, 14.44, 5.09], [0.32, 13.09, 0.04], [8.42, 4.38, 8.91], [14.31, 0.22, 8.33], [12.4, 3.28, 4.82], [4.69, 12.51, 3.27], [9.82, 0.05, 14.5], [8.35, 9.72, 9.99], [2.45, 4.4, 8.6], [11.1, 9.77, 5.66], [9.92, 8.49, 4.09], [4.55, 9.18, 5.22], [5.56, 12.7, 6.75], [0.04, 3.2, 10.94], [6.35, 5.11, 9.82], [10.65, 11.99, 5.02], [9.11, 0.21, 11.07], [1.28, 8.44, 4.25], [7.95, 3.34, 5.42], [12.25, 6.29, 3.3], [13.0, 3.53, 9.26], [5.09, 12.5, 10.48], [1.49, 13.31, 11.34], [10.28, 3.26, 2.12], [4.67, 1.45, 5.09], [11.28, 11.67, 14.1], [0.92, 5.18, 1.93], [6.08, 6.55, 13.09], [14.03, 11.43, 3.18], [4.43, 3.83, 0.08], [11.71, 1.22, 5.67], [2.4, 8.03, 7.78], [9.04, 6.66, 1.12], [2.25, 6.47, 13.15], [7.64, 8.94, 4.43], [1.52, 1.23, 7.3], [11.26, 3.01, 12.63], [10.92, 6.57, 10.95], [10.48, 10.99, 1.62], [2.77, 0.77, 1.52], [13.07, 11.28, 8.19], [3.49, 0.82, 8.6], [7.35, 5.52, 2.3], [13.26, 13.23, 6.91], [0.04, 8.42, 0.92], [0.95, 9.52, 12.56], [11.28, 6.0, 7.51], [3.55, 11.81, 7.56], [0.05, 3.73, 5.43], [12.22, 14.32, 2.53], [2.03, 11.96, 5.79], [2.95, 11.2, 2.34], [5.61, 3.33, 11.15], [6.91, 9.62, 2.31], [8.1, 3.35, 13.77], [14.43, 5.93, 6.25], [6.74, 1.77, 2.1], [11.33, 11.98, 9.64]], "Si": [[10.74, 0.8, 12.52], [6.84, 1.67, 4.37], [10.88, 5.42, 1.65], [1.12, 6.21, 8.16], [5.76, 12.55, 12.67], [1.77, 6.94, 0.75], [11.86, 12.12, 3.06], [12.48, 5.76, 9.45], [3.2, 11.83, 11.57], [2.71, 10.23, 4.4], [2.92, 7.62, 5.59], [8.41, 1.47, 6.69], [9.63, 6.31, 9.07], [4.2, 6.09, 14.26], [6.1, 4.26, 13.19], [8.08, 3.52, 1.47], [13.66, 6.42, 1.52], [8.24, 13.97, 13.02], [14.34, 13.48, 2.2], [13.34, 2.09, 12.47], [1.29, 0.55, 14.37], [5.14, 0.37, 7.09]]}}, "density": {"method": "The volume that VASP's r²SCAN+rVV10 gave after the learned potential's quench.", "known_error": "It was about 4% under the measured density in 32 chalcogenide glasses and films.", "g_per_cm3": 3.63}, "thermal_conductivity": {"method": "Calculated by the harmonic theory of Allen and Feldman, in r²SCAN+rVV10 without spin, by our plane-wave PAW DFT code. That relaxed the cell's atoms again at its volume, to 0.003 eV/Å, and found its force constants by perturbation theory, at 300 eV and Γ. They were interpolated to 4×4×4 wavevectors, with the long-ranged forces of the Born charges. A mode's diffusivity sums its couplings to the others by the heat flux, and we gave that sum's delta function a Gaussian's standard deviation of 0.43 meV, which is four spacings of the lower half of the modes. The modes have Bose–Einstein statistics, and the structure is frozen at every temperature. Anharmonicity, the long free paths of sound waves, any electrons' heat and a film's interfaces are left out.", "known_error": "It usually reads low, and it failed its check on changes. For about 35 chalcogenide glasses and films at room temperature, it gave a median of about 0.75 of the measured value, and 0.6 to 1.15 for eight in ten. Most bulk selenides read about 0.7, as did Ge₂Sb₂Te₅, the best-measured film, while one laboratory's films and two Te-rich glasses mostly read high. It followed the changes among bulk Ge–Ga–Se glasses, but among like tellurides it did worse than assuming none. Other temperatures are unchecked, and many such glasses soften or crystallise below 600 K.", "at_300_k_w_per_m_k": 0.131, "along_x_y_and_z_at_300_k_w_per_m_k": [0.19, 0.107, 0.0973], "by_temperature_w_per_m_k": {"100 K": 0.111, "150 K": 0.12, "200 K": 0.125, "250 K": 0.129, "300 K": 0.131, "400 K": 0.134, "500 K": 0.135, "600 K": 0.136}}, "dielectric_response": {"method": "Perturbation theory in r²SCAN+rVV10 by our DFT code, on one shifted k-point, with the ions' part from the harmonic modes at Γ. One soft mode can dominate that part in a cell.", "known_error": "These weren't checked against measurements, and defect levels in a quenched cell's gap can inflate them. In 99 chalcogenide cells the electronic constant was a median 6% above that of a method in VASP, and the static one 9%.", "electronic_dielectric_constant": 5.18, "static_dielectric_constant": 6.21, "mean_born_charges_e": {"Se": -0.62, "Si": 2.21}}, "run_times": ["r²SCAN+rVV10 relaxation, perturbation theory with a field and Allen–Feldman sums in our DFT code (100 atoms): 948 s on 16 vCPUs (AMD EPYC)."]}